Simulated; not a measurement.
{"material": "amorphous Nb₀.₇Ga₀.₃O₂.₂ on 4H-SiC", "family": "amorphous insulators on GaN and silicon carbide", "design": {"channel": "4H-SiC", "host": "Nb", "guest": "Ga", "share": 0.3, "nitrogen": 0}, "what": "one periodic stack of amorphous Nb₀.₇Ga₀.₃O₂.₂ and 4H-SiC(0001), with two interfaces", "formula": "Ga9Nb21C120H24O78Si120", "method": "Quenched from the melt with the learned potential PET-MAD, and partly relaxed in r²SCAN with the channel's inner planes held. The barriers use this stack's line-up, HSE06 edges for the channel, and dielectric-dependent PBE0 edges for the vibrating glass. The channel is two mirrored halves, whose backs are capped with hydrogen and face each other across a gap.", "check_against_measurements": {"summary": "Barriers for holes were compared with 18 photoemission values from three groups, mostly of simple oxides on GaN. A change of insulator within one group's values was 0.63 eV off, against 1.03 eV for predicting no change, but among the metal oxides alone it was hardly better than predicting no change. Barriers for electrons failed the same check (1.6 eV off, no better than no change), and oxynitrides, the interface's own dipole and the other properties are unchecked.", "properties": {"barrier for holes": {"bar": "missed, with an error in a change of 0.63 eV, where 0.5 was allowed and predicting no change gives 1.03", "least_change_taken_as_resolved": "0.65 eV"}}, "failed": {"barrier for electrons": "an error in a change of 1.63 eV, against a bar of 0.50 and 1.60 for predicting no change"}}, "known_limit": "Against 12 measured cases on GaN and SiC, ten of this method's conduction edges were within about 0.8 eV, as often high as low. MgO's was about 3 eV too low, and that of an oxide of Al and Ti 1.5 eV too high. So a change in the barrier for electrons between insulators was no better than predicting none.", "caveats": ["By our own rule, a cell is partly crystallised if its cations' strongest Bragg peak is over half a perfect crystal's. Glassy ones have 0.15 to 0.4 of it, and some lie between.", "The hybrid's gaps of these glasses can miss those of real films by about 2 eV either way. Silica's is 9.9 eV against a measured 8.9 (Afanas'ev and Stesmans, 2000), and MgO's barriers on GaN are 2.3 eV for holes and 0.1 for electrons, against a measured 1.2 and 2.8 (Supardan and colleagues, 2019)."], "quench_ps": 14.1, "partly_crystallised": false, "strongest_bragg_peak_of_the_cations": 0.32, "barriers_ev": {"electrons": 0.432, "holes": 2.099}, "r2scan_gap_at_one_k_point_ev": 2.037, "largest_force_left_ev_angstrom": 0.13, "structure_from_learned_potential": {"lattice_angstrom": [[9.228, 5.328, 0.0], [-9.228, 5.328, 0.0], [0.0, 0.0, 48.206]], "sites_fractional": [["Si", 0.0006, 0.5004, 0.567], ["Si", 0.1692, 0.8315, 0.5661], ["Si", 0.0018, 0.9968, 0.5686], ["Si", 0.1655, 0.3334, 0.5677], ["Si", 0.3345, 0.6644, 0.5688], ["Si", 0.3313, 0.1656, 0.5687], ["Si", 0.4998, 0.5032, 0.5699], ["Si", 0.6663, 0.8313, 0.5699], ["Si", 0.5003, 0.0, 0.5689], ["Si", 0.6703, 0.3332, 0.5692], ["Si", 0.8332, 0.6649, 0.5687], ["Si", 0.8331, 0.1653, 0.567], ["C", 0.1692, 0.6656, 0.5549], ["C", 0.3344, 0.0012, 0.555], ["C", 0.1653, 0.1656, 0.5557], ["C", 0.3337, 0.4987, 0.5552], ["C", 0.501, 0.8325, 0.5563], ["C", 0.5004, 0.3339, 0.5575], ["C", 0.6674, 0.6665, 0.5559], ["C", 0.8341, 0.997, 0.5562], ["C", 0.6666, 0.1661, 0.5554], ["C", 0.8337, 0.5004, 0.5553], ["C", 0.0001, 0.8306, 0.5553], ["C", 0.999, 0.3326, 0.5547], ["Si", 0.1674, 0.6664, 0.5159], ["Si", 0.3339, 0.0006, 0.5161], ["Si", 0.1663, 0.1664, 0.5163], ["Si", 0.3338, 0.4999, 0.5163], ["Si", 0.5003, 0.833, 0.5167], ["Si", 0.5, 0.3337, 0.5171], ["Si", 0.6665, 0.6666, 0.5166], ["Si", 0.8331, 0.9989, 0.5165], ["Si", 0.6664, 0.1666, 0.5163], ["Si", 0.8331, 0.5001, 0.5162], ["Si", 0.9995, 0.8326, 0.5161], ["Si", 0.9997, 0.3332, 0.5158], ["C", 0.1667, 0.5, 0.5033], ["C", 0.3333, 0.8333, 0.5033], ["C", 0.1667, 1.0, 0.5033], ["C", 0.3333, 0.3333, 0.5033], ["C", 0.5, 0.6667, 0.5033], ["C", 0.5, 0.1667, 0.5033], ["C", 0.6667, 0.5, 0.5033], ["C", 0.8333, 0.8333, 0.5033], ["C", 0.6667, 1.0, 0.5033], ["C", 0.8333, 0.3333, 0.5033], ["C", 0.0, 0.6667, 0.5033], ["C", 0.0, 0.1667, 0.5033], ["Si", 0.1667, 0.5, 0.464], ["Si", 0.3333, 0.8333, 0.464], ["Si", 0.1667, 1.0, 0.464], ["Si", 0.3333, 0.3333, 0.464], ["Si", 0.5, 0.6667, 0.464], ["Si", 0.5, 0.1667, 0.464], ["Si", 0.6667, 0.5, 0.464], ["Si", 0.8333, 0.8333, 0.464], ["Si", 0.6667, 1.0, 0.464], ["Si", 0.8333, 0.3333, 0.464], ["Si", 0.0, 0.6667, 0.464], ["Si", 0.0, 0.1667, 0.464], ["C", 0.1667, 0.6667, 0.4509], ["C", 0.3333, 0.0, 0.4509], ["C", 0.1667, 0.1667, 0.4509], ["C", 0.3333, 0.5, 0.4509], ["C", 0.5, 0.8333, 0.4509], ["C", 0.5, 0.3333, 0.4509], ["C", 0.6667, 0.6667, 0.4509], ["C", 0.8333, 0.0, 0.4509], ["C", 0.6667, 0.1667, 0.4509], ["C", 0.8333, 0.5, 0.4509], ["C", 0.0, 0.8333, 0.4509], ["C", 0.0, 0.3333, 0.4509], ["Si", 0.1667, 0.6667, 0.4118], ["Si", 0.3333, 0.0, 0.4118], ["Si", 0.1667, 0.1667, 0.4118], ["Si", 0.3333, 0.5, 0.4118], ["Si", 0.5, 0.8333, 0.4118], ["Si", 0.5, 0.3333, 0.4118], ["Si", 0.6667, 0.6667, 0.4118], ["Si", 0.8333, 0.0, 0.4118], ["Si", 0.6667, 0.1667, 0.4118], ["Si", 0.8333, 0.5, 0.4118], ["Si", 0.0, 0.8333, 0.4118], ["Si", 0.0, 0.3333, 0.4118], ["C", 1.0, 0.5, 0.3988], ["C", 0.1667, 0.8333, 0.3988], ["C", 0.0, 0.0, 0.3988], ["C", 0.1667, 0.3333, 0.3988], ["C", 0.3333, 0.6667, 0.3988], ["C", 0.3333, 0.1667, 0.3988], ["C", 0.5, 0.5, 0.3988], ["C", 0.6667, 0.8333, 0.3988], ["C", 0.5, 1.0, 0.3988], ["C", 0.6667, 0.3333, 0.3988], ["C", 0.8333, 0.6667, 0.3988], ["C", 0.8333, 0.1667, 0.3988], ["Si", 1.0, 0.5, 0.3596], ["Si", 0.1667, 0.8333, 0.3596], ["Si", 0.0, 0.0, 0.3596], ["Si", 0.1667, 0.3333, 0.3596], ["Si", 0.3333, 0.6667, 0.3596], ["Si", 0.3333, 0.1667, 0.3596], ["Si", 0.5, 0.5, 0.3596], ["Si", 0.6667, 0.8333, 0.3596], ["Si", 0.5, 1.0, 0.3596], ["Si", 0.6667, 0.3333, 0.3596], ["Si", 0.8333, 0.6667, 0.3596], ["Si", 0.8333, 0.1667, 0.3596], ["C", 0.1667, 0.6667, 0.3465], ["C", 0.3333, 0.0, 0.3465], ["C", 0.1667, 0.1667, 0.3465], ["C", 0.3333, 0.5, 0.3465], ["C", 0.5, 0.8333, 0.3465], ["C", 0.5, 0.3333, 0.3465], ["C", 0.6667, 0.6667, 0.3465], ["C", 0.8333, 0.0, 0.3465], ["C", 0.6667, 0.1667, 0.3465], ["C", 0.8333, 0.5, 0.3465], ["C", 0.0, 0.8333, 0.3465], ["C", 0.0, 0.3333, 0.3465], ["H", 0.1667, 0.6667, 0.3243], ["H", 0.3333, 0.0, 0.3243], ["H", 0.1667, 0.1667, 0.3243], ["H", 0.3333, 0.5, 0.3243], ["H", 0.5, 0.8333, 0.3243], ["H", 0.5, 0.3333, 0.3243], ["H", 0.6667, 0.6667, 0.3243], ["H", 0.8333, 0.0, 0.3243], ["H", 0.6667, 0.1667, 0.3243], ["H", 0.8333, 0.5, 0.3243], ["H", 0.0, 0.8333, 0.3243], ["H", 0.0, 0.3333, 0.3243], ["Si", 0.9964, 0.5004, 0.0001], ["Si", 0.1642, 0.8369, 0.001], ["Si", 0.9976, 0.001, 0.0005], ["Si", 0.1638, 0.3387, 0.9991], ["Si", 0.332, 0.6691, 0.0003], ["Si", 0.3365, 0.1832, 0.9963], ["Si", 0.4996, 0.5052, 0.0002], ["Si", 0.6663, 0.8389, 0.0015], ["Si", 0.4981, 0.0039, 0.9996], ["Si", 0.6669, 0.3379, 0.0016], ["Si", 0.8322, 0.6665, 0.0008], ["Si", 0.8344, 0.169, 0.001], ["C", 0.1639, 0.6686, 0.013], ["C", 0.3319, 0.0082, 0.0116], ["C", 0.1656, 0.1711, 0.0114], ["C", 0.3314, 0.502, 0.0128], ["C", 0.4983, 0.8368, 0.0135], ["C", 0.5005, 0.3389, 0.0132], ["C", 0.6669, 0.6706, 0.0129], ["C", 0.834, 0.0034, 0.0142], ["C", 0.6661, 0.1686, 0.0127], ["C", 0.8336, 0.5027, 0.0142], ["C", 0.9981, 0.835, 0.0134], ["C", 0.9991, 0.3366, 0.0135], ["Si", 0.1661, 0.6668, 0.0522], ["Si", 0.3332, 0.0023, 0.0514], ["Si", 0.167, 0.1677, 0.0514], ["Si", 0.3327, 0.5, 0.052], ["Si", 0.4995, 0.8339, 0.0523], ["Si", 0.4994, 0.3337, 0.0521], ["Si", 0.6665, 0.667, 0.0522], ["Si", 0.8337, 0.0008, 0.0527], ["Si", 0.6663, 0.1666, 0.0521], ["Si", 0.8337, 0.5005, 0.0527], ["Si", 0.9998, 0.8336, 0.0525], ["Si", 0.0002, 0.334, 0.0523], ["C", 0.1667, 0.5, 0.0652], ["C", 0.3333, 0.8333, 0.0652], ["C", 0.1667, 1.0, 0.0652], ["C", 0.3333, 0.3333, 0.0652], ["C", 0.5, 0.6667, 0.0652], ["C", 0.5, 0.1667, 0.0652], ["C", 0.6667, 0.5, 0.0652], ["C", 0.8333, 0.8333, 0.0652], ["C", 0.6667, 1.0, 0.0652], ["C", 0.8333, 0.3333, 0.0652], ["C", 0.0, 0.6667, 0.0652], ["C", 0.0, 0.1667, 0.0652], ["Si", 0.1667, 0.5, 0.1045], ["Si", 0.3333, 0.8333, 0.1045], ["Si", 0.1667, 1.0, 0.1045], ["Si", 0.3333, 0.3333, 0.1045], ["Si", 0.5, 0.6667, 0.1045], ["Si", 0.5, 0.1667, 0.1045], ["Si", 0.6667, 0.5, 0.1045], ["Si", 0.8333, 0.8333, 0.1045], ["Si", 0.6667, 1.0, 0.1045], ["Si", 0.8333, 0.3333, 0.1045], ["Si", 0.0, 0.6667, 0.1045], ["Si", 0.0, 0.1667, 0.1045], ["C", 0.1667, 0.6667, 0.1175], ["C", 0.3333, 0.0, 0.1175], ["C", 0.1667, 0.1667, 0.1175], ["C", 0.3333, 0.5, 0.1175], ["C", 0.5, 0.8333, 0.1175], ["C", 0.5, 0.3333, 0.1175], ["C", 0.6667, 0.6667, 0.1175], ["C", 0.8333, 0.0, 0.1175], ["C", 0.6667, 0.1667, 0.1175], ["C", 0.8333, 0.5, 0.1175], ["C", 0.0, 0.8333, 0.1175], ["C", 0.0, 0.3333, 0.1175], ["Si", 0.1667, 0.6667, 0.1567], ["Si", 0.3333, 0.0, 0.1567], ["Si", 0.1667, 0.1667, 0.1567], ["Si", 0.3333, 0.5, 0.1567], ["Si", 0.5, 0.8333, 0.1567], ["Si", 0.5, 0.3333, 0.1567], ["Si", 0.6667, 0.6667, 0.1567], ["Si", 0.8333, 0.0, 0.1567], ["Si", 0.6667, 0.1667, 0.1567], ["Si", 0.8333, 0.5, 0.1567], ["Si", 0.0, 0.8333, 0.1567], ["Si", 0.0, 0.3333, 0.1567], ["C", 1.0, 0.5, 0.1696], ["C", 0.1667, 0.8333, 0.1696], ["C", 0.0, 0.0, 0.1696], ["C", 0.1667, 0.3333, 0.1696], ["C", 0.3333, 0.6667, 0.1696], ["C", 0.3333, 0.1667, 0.1696], ["C", 0.5, 0.5, 0.1696], ["C", 0.6667, 0.8333, 0.1696], ["C", 0.5, 1.0, 0.1696], ["C", 0.6667, 0.3333, 0.1696], ["C", 0.8333, 0.6667, 0.1696], ["C", 0.8333, 0.1667, 0.1696], ["Si", 1.0, 0.5, 0.2089], ["Si", 0.1667, 0.8333, 0.2089], ["Si", 0.0, 0.0, 0.2089], ["Si", 0.1667, 0.3333, 0.2089], ["Si", 0.3333, 0.6667, 0.2089], ["Si", 0.3333, 0.1667, 0.2089], ["Si", 0.5, 0.5, 0.2089], ["Si", 0.6667, 0.8333, 0.2089], ["Si", 0.5, 1.0, 0.2089], ["Si", 0.6667, 0.3333, 0.2089], ["Si", 0.8333, 0.6667, 0.2089], ["Si", 0.8333, 0.1667, 0.2089], ["C", 0.1667, 0.6667, 0.222], ["C", 0.3333, 0.0, 0.222], ["C", 0.1667, 0.1667, 0.222], ["C", 0.3333, 0.5, 0.222], ["C", 0.5, 0.8333, 0.222], ["C", 0.5, 0.3333, 0.222], ["C", 0.6667, 0.6667, 0.222], ["C", 0.8333, 0.0, 0.222], ["C", 0.6667, 0.1667, 0.222], ["C", 0.8333, 0.5, 0.222], ["C", 0.0, 0.8333, 0.222], ["C", 0.0, 0.3333, 0.222], ["H", 0.1667, 0.6667, 0.2442], ["H", 0.3333, 0.0, 0.2442], ["H", 0.1667, 0.1667, 0.2442], ["H", 0.3333, 0.5, 0.2442], ["H", 0.5, 0.8333, 0.2442], ["H", 0.5, 0.3333, 0.2442], ["H", 0.6667, 0.6667, 0.2442], ["H", 0.8333, 0.0, 0.2442], ["H", 0.6667, 0.1667, 0.2442], ["H", 0.8333, 0.5, 0.2442], ["H", 0.0, 0.8333, 0.2442], ["H", 0.0, 0.3333, 0.2442], ["O", 0.3492, 0.228, 0.9636], ["O", 0.7501, 0.495, 0.7891], ["Nb", 0.3223, 0.3015, 0.7888], ["O", 0.5856, 0.4132, 0.6512], ["O", 0.7005, 0.7042, 0.6464], ["O", 0.7625, 0.7271, 0.8318], ["O", 0.4877, 0.9978, 0.9658], ["O", 0.849, 0.165, 0.967], ["Nb", 0.8144, 0.9928, 0.9412], ["O", 0.1591, 0.6343, 0.6504], ["O", 0.0504, 0.9018, 0.7287], ["O", 0.4834, 0.786, 0.8762], ["O", 0.2143, 0.6768, 0.8624], ["Nb", 0.6537, 0.5571, 0.678], ["O", 0.0545, 0.6554, 0.8139], ["O", 0.4816, 0.1997, 0.7684], ["O", 0.178, 0.835, 0.6008], ["O", 0.3289, 0.2396, 0.908], ["O", 0.8499, 0.5548, 0.6589], ["O", 0.8382, 0.3501, 0.9222], ["O", 0.327, 0.677, 0.9669], ["O", 0.9948, 0.9661, 0.878], ["O", 0.3088, 0.7901, 0.9159], ["Nb", 0.2023, 0.9772, 0.6253], ["Ga", 0.606, 0.3098, 0.7944], ["O", 0.9962, 0.3319, 0.6493], ["O", 0.4019, 0.6857, 0.7194], ["O", 0.3848, 0.4475, 0.7592], ["O", 0.6821, 0.8624, 0.9679], ["O", 0.6701, 0.1142, 0.654], ["Nb", 0.9996, 0.8306, 0.9382], ["O", 0.3304, 0.924, 0.8115], ["O", 0.6696, 0.7036, 0.7452], ["Ga", 0.1568, 0.7939, 0.7302], ["O", 0.2015, 0.3539, 0.8066], ["O", 0.496, 0.0052, 0.602], ["O", 0.3891, 0.5302, 0.9122], ["O", 0.0096, 0.9801, 0.6029], ["O", 0.3066, 0.1465, 0.6029], ["Ga", 0.0783, 0.2555, 0.8343], ["O", 0.0129, 0.5062, 0.601], ["O", 0.9464, 0.654, 0.9208], ["O", 0.4691, 0.344, 0.8134], ["O", 0.6638, 0.9885, 0.919], ["Nb", 0.2958, 0.6237, 0.6835], ["O", 0.1922, 0.2221, 0.8588], ["Nb", 0.2014, 0.0899, 0.8826], ["O", 0.6996, 0.2337, 0.8144], ["Nb", 0.4913, 0.5791, 0.7315], ["O", 0.1726, 0.7344, 0.6955], ["O", 0.9528, 0.0706, 0.8204], ["O", 0.1515, 0.3515, 0.9649], ["O", 0.5391, 0.4586, 0.7102], ["O", 0.8092, 0.4901, 0.8461], ["O", 0.6895, 0.3396, 0.6026], ["Ga", 0.0357, 0.694, 0.6669], ["O", 0.8425, 0.6583, 0.9668], ["O", 0.5036, 0.5273, 0.6038], ["O", 0.2138, 0.1031, 0.7846], ["O", 0.6682, 0.8255, 0.6044], ["Nb", 0.8434, 0.1485, 0.6392], ["O", 0.1483, 0.9643, 0.9186], ["O", 0.9675, 0.1693, 0.9221], ["O", 0.8151, 0.6797, 0.7014], ["O", 0.0334, 0.8549, 0.6483], ["O", 0.8441, 0.8535, 0.9236], ["Nb", 0.8858, 0.7414, 0.7398], ["O", 0.156, 0.343, 0.6014], ["Nb", 0.6236, 0.9784, 0.8814], ["O", 0.8324, 0.6643, 0.6035], ["O", 0.4958, 0.5128, 0.9665], ["Nb", 0.0115, 0.3472, 0.9378], ["Ga", 0.7432, 0.4882, 0.6262], ["O", 0.9811, 0.9799, 0.9665], ["Nb", 0.8709, 0.6537, 0.81], ["O", 0.1778, 0.4589, 0.6962], ["Ga", 0.8599, 0.8429, 0.6267], ["Nb", 0.8977, 0.9173, 0.8435], ["Nb", 0.786, 0.3113, 0.8475], ["Ga", 0.4971, 0.9816, 0.6388], ["O", 0.618, 0.452, 0.9216], ["O", 0.7674, 0.9801, 0.8625], ["O", 0.6363, 0.1566, 0.8715], ["Nb", 0.4262, 0.3987, 0.9327], ["O", 0.9649, 0.321, 0.8494], ["O", 0.8336, 0.1603, 0.601], ["O", 0.0386, 0.8583, 0.8331], ["O", 0.9035, 0.7789, 0.7808], ["O", 0.5046, 0.6212, 0.6772], ["Ga", 0.3327, 0.8371, 0.9523], ["Nb", 0.1396, 0.4802, 0.6259], ["O", 0.9736, 0.6328, 0.7422], ["O", 0.2685, 0.9799, 0.8652], ["Nb", 0.2973, 0.6452, 0.8946], ["O", 0.4721, 0.8061, 0.6491], ["O", 0.1257, 0.4801, 0.9108], ["Nb", 0.1931, 0.8119, 0.8362], ["O", 0.9784, 0.4812, 0.9658], ["O", 0.8742, 0.002, 0.6481], ["O", 0.3307, 0.6501, 0.6028], ["O", 0.311, 0.5154, 0.6466], ["Ga", 0.3302, 0.0193, 0.7766], ["O", 0.2995, 0.8779, 0.7537], ["Nb", 0.7909, 0.4779, 0.9386], ["O", 0.6796, 0.354, 0.9681], ["O", 0.3391, 0.9967, 0.6502], ["O", 0.1601, 0.8331, 0.9662], ["Nb", 0.5067, 0.6622, 0.6327]]}, "structure_after_r2scan": {"lattice_angstrom": [[9.228, 5.328, 0.0], [-9.228, 5.328, 0.0], [0.0, 0.0, 48.206]], "sites_fractional": [["Si", 0.001, 0.4991, 0.5673], ["Si", 0.1692, 0.8308, 0.5662], ["Si", 0.0012, 0.9951, 0.569], ["Si", 0.1659, 0.3331, 0.5682], ["Si", 0.334, 0.6637, 0.5683], ["Si", 0.3307, 0.1636, 0.5686], ["Si", 0.4993, 0.5011, 0.5688], ["Si", 0.6634, 0.8298, 0.5688], ["Si", 0.5003, 0.9983, 0.5689], ["Si", 0.6694, 0.331, 0.5688], ["Si", 0.833, 0.6645, 0.5686], ["Si", 0.8331, 0.1642, 0.5673], ["C", 0.1684, 0.6647, 0.5548], ["C", 0.3346, 1.0, 0.555], ["C", 0.1649, 0.1648, 0.556], ["C", 0.3333, 0.4978, 0.555], ["C", 0.4993, 0.8316, 0.5556], ["C", 0.4998, 0.3321, 0.5571], ["C", 0.6673, 0.6657, 0.5555], ["C", 0.8336, 0.9959, 0.5563], ["C", 0.6665, 0.1643, 0.5553], ["C", 0.834, 0.4995, 0.5555], ["C", 0.0002, 0.8298, 0.5553], ["C", 0.9989, 0.3314, 0.5549], ["Si", 0.1673, 0.6663, 0.5159], ["Si", 0.3339, 0.0003, 0.5161], ["Si", 0.1661, 0.1663, 0.5165], ["Si", 0.3335, 0.4997, 0.5162], ["Si", 0.4997, 0.8329, 0.5164], ["Si", 0.4997, 0.3331, 0.5169], ["Si", 0.6666, 0.6665, 0.5164], ["Si", 0.8333, 0.9988, 0.5166], ["Si", 0.6664, 0.1662, 0.5163], ["Si", 0.8334, 0.5001, 0.5163], ["Si", 0.9996, 0.8325, 0.5162], ["Si", 0.9997, 0.333, 0.516], ["C", 0.1667, 0.5, 0.5033], ["C", 0.3333, 0.8333, 0.5033], ["C", 0.1667, 1.0, 0.5033], ["C", 0.3333, 0.3333, 0.5033], ["C", 0.5, 0.6667, 0.5033], ["C", 0.5, 0.1667, 0.5033], ["C", 0.6667, 0.5, 0.5033], ["C", 0.8333, 0.8333, 0.5033], ["C", 0.6667, 1.0, 0.5033], ["C", 0.8333, 0.3333, 0.5033], ["C", 0.0, 0.6667, 0.5033], ["C", 0.0, 0.1667, 0.5033], ["Si", 0.1667, 0.5, 0.464], ["Si", 0.3333, 0.8333, 0.464], ["Si", 0.1667, 1.0, 0.464], ["Si", 0.3333, 0.3333, 0.464], ["Si", 0.5, 0.6667, 0.464], ["Si", 0.5, 0.1667, 0.464], ["Si", 0.6667, 0.5, 0.464], ["Si", 0.8333, 0.8333, 0.464], ["Si", 0.6667, 1.0, 0.464], ["Si", 0.8333, 0.3333, 0.464], ["Si", 0.0, 0.6667, 0.464], ["Si", 0.0, 0.1667, 0.464], ["C", 0.1667, 0.6667, 0.4509], ["C", 0.3333, 0.0, 0.4509], ["C", 0.1667, 0.1667, 0.4509], ["C", 0.3333, 0.5, 0.4509], ["C", 0.5, 0.8333, 0.4509], ["C", 0.5, 0.3333, 0.4509], ["C", 0.6667, 0.6667, 0.4509], ["C", 0.8333, 0.0, 0.4509], ["C", 0.6667, 0.1667, 0.4509], ["C", 0.8333, 0.5, 0.4509], ["C", 0.0, 0.8333, 0.4509], ["C", 0.0, 0.3333, 0.4509], ["Si", 0.1667, 0.6667, 0.4118], ["Si", 0.3333, 0.0, 0.4118], ["Si", 0.1667, 0.1667, 0.4118], ["Si", 0.3333, 0.5, 0.4118], ["Si", 0.5, 0.8333, 0.4118], ["Si", 0.5, 0.3333, 0.4118], ["Si", 0.6667, 0.6667, 0.4118], ["Si", 0.8333, 0.0, 0.4118], ["Si", 0.6667, 0.1667, 0.4118], ["Si", 0.8333, 0.5, 0.4118], ["Si", 0.0, 0.8333, 0.4118], ["Si", 0.0, 0.3333, 0.4118], ["C", 1.0, 0.5, 0.3988], ["C", 0.1667, 0.8333, 0.3988], ["C", 0.0, 0.0, 0.3988], ["C", 0.1667, 0.3333, 0.3988], ["C", 0.3333, 0.6667, 0.3988], ["C", 0.3333, 0.1667, 0.3988], ["C", 0.5, 0.5, 0.3988], ["C", 0.6667, 0.8333, 0.3988], ["C", 0.5, 1.0, 0.3988], ["C", 0.6667, 0.3333, 0.3988], ["C", 0.8333, 0.6667, 0.3988], ["C", 0.8333, 0.1667, 0.3988], ["Si", 1.0, 0.5, 0.3596], ["Si", 0.1667, 0.8333, 0.3596], ["Si", 0.0, 0.0, 0.3596], ["Si", 0.1667, 0.3333, 0.3596], ["Si", 0.3333, 0.6667, 0.3596], ["Si", 0.3333, 0.1667, 0.3596], ["Si", 0.5, 0.5, 0.3596], ["Si", 0.6667, 0.8333, 0.3596], ["Si", 0.5, 1.0, 0.3596], ["Si", 0.6667, 0.3333, 0.3596], ["Si", 0.8333, 0.6667, 0.3596], ["Si", 0.8333, 0.1667, 0.3596], ["C", 0.1667, 0.6667, 0.3465], ["C", 0.3333, 0.0, 0.3465], ["C", 0.1667, 0.1667, 0.3465], ["C", 0.3333, 0.5, 0.3465], ["C", 0.5, 0.8333, 0.3465], ["C", 0.5, 0.3333, 0.3465], ["C", 0.6667, 0.6667, 0.3465], ["C", 0.8333, 0.0, 0.3465], ["C", 0.6667, 0.1667, 0.3465], ["C", 0.8333, 0.5, 0.3465], ["C", 0.0, 0.8333, 0.3465], ["C", 0.0, 0.3333, 0.3465], ["H", 0.1667, 0.6667, 0.3243], ["H", 0.3333, 0.0, 0.3243], ["H", 0.1667, 0.1667, 0.3243], ["H", 0.3333, 0.5, 0.3243], ["H", 0.5, 0.8333, 0.3243], ["H", 0.5, 0.3333, 0.3243], ["H", 0.6667, 0.6667, 0.3243], ["H", 0.8333, 0.0, 0.3243], ["H", 0.6667, 0.1667, 0.3243], ["H", 0.8333, 0.5, 0.3243], ["H", 0.0, 0.8333, 0.3243], ["H", 0.0, 0.3333, 0.3243], ["Si", 0.9964, 0.4982, 0.0003], ["Si", 0.1653, 0.8345, 0.0011], ["Si", 0.9987, 0.9989, 0.0006], ["Si", 0.1644, 0.3367, 0.9995], ["Si", 0.3325, 0.667, 0.0002], ["Si", 0.3369, 0.1798, 0.9967], ["Si", 0.5, 0.5029, 0.0], ["Si", 0.6666, 0.8369, 0.0013], ["Si", 0.4982, 0.0017, 0.9994], ["Si", 0.6669, 0.3359, 0.0016], ["Si", 0.8332, 0.6649, 0.0007], ["Si", 0.8345, 0.1668, 0.0009], ["C", 0.1645, 0.6665, 0.013], ["C", 0.3324, 0.0061, 0.0116], ["C", 0.1661, 0.1691, 0.0114], ["C", 0.3323, 0.5005, 0.0128], ["C", 0.499, 0.835, 0.0133], ["C", 0.5007, 0.3368, 0.0132], ["C", 0.6674, 0.6689, 0.0126], ["C", 0.8345, 0.0014, 0.014], ["C", 0.6663, 0.1668, 0.0125], ["C", 0.8336, 0.5009, 0.0141], ["C", 0.9991, 0.8333, 0.0133], ["C", 0.9991, 0.3344, 0.0135], ["Si", 0.166, 0.6663, 0.0522], ["Si", 0.3333, 0.0019, 0.0515], ["Si", 0.1669, 0.1671, 0.0515], ["Si", 0.333, 0.4998, 0.052], ["Si", 0.4997, 0.8336, 0.0522], ["Si", 0.4995, 0.3335, 0.0521], ["Si", 0.6666, 0.6667, 0.0521], ["Si", 0.8337, 0.0004, 0.0526], ["Si", 0.6663, 0.1661, 0.052], ["Si", 0.8337, 0.5003, 0.0527], ["Si", 0.9998, 0.8332, 0.0524], ["Si", 1.0, 0.3335, 0.0524], ["C", 0.1667, 0.5, 0.0652], ["C", 0.3333, 0.8333, 0.0652], ["C", 0.1667, 1.0, 0.0652], ["C", 0.3333, 0.3333, 0.0652], ["C", 0.5, 0.6667, 0.0652], ["C", 0.5, 0.1667, 0.0652], ["C", 0.6667, 0.5, 0.0652], ["C", 0.8333, 0.8333, 0.0652], ["C", 0.6667, 1.0, 0.0652], ["C", 0.8333, 0.3333, 0.0652], ["C", 0.0, 0.6667, 0.0652], ["C", 0.0, 0.1667, 0.0652], ["Si", 0.1667, 0.5, 0.1045], ["Si", 0.3333, 0.8333, 0.1045], ["Si", 0.1667, 1.0, 0.1045], ["Si", 0.3333, 0.3333, 0.1045], ["Si", 0.5, 0.6667, 0.1045], ["Si", 0.5, 0.1667, 0.1045], ["Si", 0.6667, 0.5, 0.1045], ["Si", 0.8333, 0.8333, 0.1045], ["Si", 0.6667, 1.0, 0.1045], ["Si", 0.8333, 0.3333, 0.1045], ["Si", 0.0, 0.6667, 0.1045], ["Si", 0.0, 0.1667, 0.1045], ["C", 0.1667, 0.6667, 0.1175], ["C", 0.3333, 0.0, 0.1175], ["C", 0.1667, 0.1667, 0.1175], ["C", 0.3333, 0.5, 0.1175], ["C", 0.5, 0.8333, 0.1175], ["C", 0.5, 0.3333, 0.1175], ["C", 0.6667, 0.6667, 0.1175], ["C", 0.8333, 0.0, 0.1175], ["C", 0.6667, 0.1667, 0.1175], ["C", 0.8333, 0.5, 0.1175], ["C", 0.0, 0.8333, 0.1175], ["C", 0.0, 0.3333, 0.1175], ["Si", 0.1667, 0.6667, 0.1567], ["Si", 0.3333, 0.0, 0.1567], ["Si", 0.1667, 0.1667, 0.1567], ["Si", 0.3333, 0.5, 0.1567], ["Si", 0.5, 0.8333, 0.1567], ["Si", 0.5, 0.3333, 0.1567], ["Si", 0.6667, 0.6667, 0.1567], ["Si", 0.8333, 0.0, 0.1567], ["Si", 0.6667, 0.1667, 0.1567], ["Si", 0.8333, 0.5, 0.1567], ["Si", 0.0, 0.8333, 0.1567], ["Si", 0.0, 0.3333, 0.1567], ["C", 1.0, 0.5, 0.1696], ["C", 0.1667, 0.8333, 0.1696], ["C", 0.0, 0.0, 0.1696], ["C", 0.1667, 0.3333, 0.1696], ["C", 0.3333, 0.6667, 0.1696], ["C", 0.3333, 0.1667, 0.1696], ["C", 0.5, 0.5, 0.1696], ["C", 0.6667, 0.8333, 0.1696], ["C", 0.5, 1.0, 0.1696], ["C", 0.6667, 0.3333, 0.1696], ["C", 0.8333, 0.6667, 0.1696], ["C", 0.8333, 0.1667, 0.1696], ["Si", 1.0, 0.5, 0.2089], ["Si", 0.1667, 0.8333, 0.2089], ["Si", 0.0, 0.0, 0.2089], ["Si", 0.1667, 0.3333, 0.2089], ["Si", 0.3333, 0.6667, 0.2089], ["Si", 0.3333, 0.1667, 0.2089], ["Si", 0.5, 0.5, 0.2089], ["Si", 0.6667, 0.8333, 0.2089], ["Si", 0.5, 1.0, 0.2089], ["Si", 0.6667, 0.3333, 0.2089], ["Si", 0.8333, 0.6667, 0.2089], ["Si", 0.8333, 0.1667, 0.2089], ["C", 0.1667, 0.6667, 0.222], ["C", 0.3333, 0.0, 0.222], ["C", 0.1667, 0.1667, 0.222], ["C", 0.3333, 0.5, 0.222], ["C", 0.5, 0.8333, 0.222], ["C", 0.5, 0.3333, 0.222], ["C", 0.6667, 0.6667, 0.222], ["C", 0.8333, 0.0, 0.222], ["C", 0.6667, 0.1667, 0.222], ["C", 0.8333, 0.5, 0.222], ["C", 0.0, 0.8333, 0.222], ["C", 0.0, 0.3333, 0.222], ["H", 0.1667, 0.6667, 0.2442], ["H", 0.3333, 0.0, 0.2442], ["H", 0.1667, 0.1667, 0.2442], ["H", 0.3333, 0.5, 0.2442], ["H", 0.5, 0.8333, 0.2442], ["H", 0.5, 0.3333, 0.2442], ["H", 0.6667, 0.6667, 0.2442], ["H", 0.8333, 0.0, 0.2442], ["H", 0.6667, 0.1667, 0.2442], ["H", 0.8333, 0.5, 0.2442], ["H", 0.0, 0.8333, 0.2442], ["H", 0.0, 0.3333, 0.2442], ["O", 0.3503, 0.2217, 0.9636], ["O", 0.7937, 0.4725, 0.7873], ["Nb", 0.3516, 0.2982, 0.783], ["O", 0.5887, 0.4226, 0.6502], ["O", 0.7005, 0.7076, 0.647], ["O", 0.7854, 0.7012, 0.8311], ["O", 0.4876, 0.9947, 0.9656], ["O", 0.8498, 0.1611, 0.9667], ["Nb", 0.8201, 0.9883, 0.9415], ["O", 0.157, 0.6316, 0.6516], ["O", 0.0744, 0.8954, 0.7313], ["O", 0.4892, 0.7705, 0.8755], ["O", 0.2213, 0.6562, 0.8627], ["Nb", 0.6803, 0.5558, 0.6783], ["O", 0.0885, 0.6482, 0.811], ["O", 0.5505, 0.1432, 0.766], ["O", 0.1798, 0.8344, 0.6007], ["O", 0.3472, 0.2293, 0.9076], ["O", 0.8533, 0.5427, 0.6567], ["O", 0.8405, 0.3449, 0.9223], ["O", 0.3276, 0.6727, 0.9668], ["O", 0.0179, 0.9531, 0.8766], ["O", 0.3204, 0.7842, 0.9156], ["Nb", 0.2051, 0.9754, 0.6256], ["Ga", 0.6477, 0.286, 0.7893], ["O", 0.0066, 0.3317, 0.6488], ["O", 0.4045, 0.6818, 0.7209], ["O", 0.4081, 0.4347, 0.7525], ["O", 0.6833, 0.8583, 0.9675], ["O", 0.6741, 0.117, 0.6534], ["Nb", 0.0047, 0.826, 0.9384], ["O", 0.3611, 0.9134, 0.8129], ["O", 0.6979, 0.7187, 0.7391], ["Ga", 0.1692, 0.7743, 0.7324], ["O", 0.2268, 0.3325, 0.804], ["O", 0.4977, 0.9985, 0.602], ["O", 0.3902, 0.515, 0.9124], ["O", 0.0097, 0.9761, 0.6031], ["O", 0.309, 0.1421, 0.6027], ["Ga", 0.1078, 0.2307, 0.8323], ["O", 0.017, 0.5057, 0.6013], ["O", 0.9512, 0.6497, 0.9207], ["O", 0.511, 0.3367, 0.8032], ["O", 0.6719, 0.977, 0.9174], ["Nb", 0.3051, 0.6274, 0.6845], ["O", 0.2234, 0.2004, 0.8563], ["Nb", 0.2254, 0.0741, 0.8826], ["O", 0.7425, 0.2199, 0.8129], ["Nb", 0.5152, 0.5877, 0.7267], ["O", 0.185, 0.733, 0.6963], ["O", 0.9774, 0.0444, 0.8194], ["O", 0.1516, 0.3473, 0.9653], ["O", 0.5998, 0.465, 0.7117], ["O", 0.8455, 0.4759, 0.8436], ["O", 0.6858, 0.3338, 0.6021], ["Ga", 0.0266, 0.692, 0.6714], ["O", 0.8458, 0.6565, 0.9666], ["O", 0.5039, 0.5242, 0.6027], ["O", 0.2736, 0.1043, 0.7768], ["O", 0.6525, 0.8191, 0.6031], ["Nb", 0.8489, 0.1512, 0.6395], ["O", 0.1594, 0.9543, 0.9188], ["O", 0.9705, 0.1653, 0.922], ["O", 0.8719, 0.6956, 0.6956], ["O", 0.0363, 0.8512, 0.6486], ["O", 0.855, 0.8545, 0.9225], ["Nb", 0.9025, 0.7378, 0.7391], ["O", 0.1617, 0.347, 0.6018], ["Nb", 0.637, 0.9594, 0.8796], ["O", 0.8304, 0.6634, 0.6034], ["O", 0.498, 0.507, 0.9662], ["Nb", 0.0126, 0.3414, 0.9386], ["Ga", 0.7431, 0.4845, 0.6248], ["O", 0.9842, 0.9773, 0.9663], ["Nb", 0.8978, 0.6322, 0.8092], ["O", 0.1861, 0.4569, 0.6949], ["Ga", 0.8722, 0.8418, 0.6292], ["Nb", 0.9137, 0.8928, 0.8433], ["Nb", 0.8217, 0.2956, 0.8459], ["Ga", 0.5016, 0.9773, 0.6389], ["O", 0.6259, 0.4503, 0.9217], ["O", 0.7772, 0.9464, 0.8617], ["O", 0.6653, 0.1423, 0.8687], ["Nb", 0.432, 0.3871, 0.9334], ["O", 0.9977, 0.2991, 0.8478], ["O", 0.8351, 0.1582, 0.6013], ["O", 0.0592, 0.8363, 0.8329], ["O", 0.909, 0.7543, 0.7798], ["O", 0.5173, 0.6071, 0.6853], ["Ga", 0.3348, 0.8328, 0.952], ["Nb", 0.1492, 0.4895, 0.6264], ["O", 0.9763, 0.616, 0.7396], ["O", 0.2913, 0.962, 0.8659], ["Nb", 0.3055, 0.6337, 0.8955], ["O", 0.4814, 0.8033, 0.6501], ["O", 0.13, 0.4766, 0.9122], ["Nb", 0.2162, 0.7966, 0.8359], ["O", 0.9775, 0.4772, 0.9659], ["O", 0.8758, 0.0012, 0.6478], ["O", 0.3315, 0.6518, 0.6024], ["O", 0.3283, 0.5258, 0.647], ["Ga", 0.3762, 0.9993, 0.7764], ["O", 0.3035, 0.8356, 0.7574], ["Nb", 0.7965, 0.4741, 0.9392], ["O", 0.6787, 0.3499, 0.968], ["O", 0.3412, 0.9889, 0.6498], ["O", 0.1616, 0.8289, 0.9662], ["Nb", 0.516, 0.6654, 0.6302]]}, "definitions": "The barrier for holes is the channel's valence edge less the insulator's, and that for electrons is the insulator's conduction edge less the channel's. By our own rule, the glass's valence edge passes over one filled level for every 20 anions, which in oxides usually puts it 0.2 to 0.7 eV under the highest, and with nitrogen can put it further. Its conduction edge passes over up to as many empty levels that are spread over fewer than ten atoms.", "run_times": ["r²SCAN and HSE06 on the channel's crystal (8 atoms): 8 s on 16 vCPUs (Intel Xeon).", "melt, quench and vibrations of the glass with PET-MAD, 6 runs (96 atoms): 2,056 to 3,158 s each on 4 vCPUs (AMD EPYC).", "r²SCAN relaxation of the glass in the DFT code, 6 runs (96 atoms): 209 to 588 s each on 16 vCPUs (AMD EPYC, Intel Xeon).", "levels of the glass in the DFT code, once with HSE06 and twice with dielectric-dependent PBE0, 6 runs (96 atoms): 271 to 577 s each on 16 vCPUs (AMD EPYC, Intel Xeon).", "melt and quench of the insulator on the channel with PET-MAD, 10 runs (276 atoms): 643 to 1,804 s each on 16 vCPUs (AMD EPYC, Intel Xeon).", "r²SCAN relaxation of the stack in the DFT code, 10 runs (372 atoms): 258 to 443 s each on 16 vCPUs (AMD EPYC, Intel Xeon)."]}